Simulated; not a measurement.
{"step": "HF* + O* → OH* + F*", "face": "Mo(111)", "about": "Part of a network of reactions for the thermal atomic layer deposition of Mo on itself. The slab was cut from the crystal at rev-vdW-DF2's lattice (a = 3.149 Å), and is 9.7 Å thick, with its lowest 50% of atoms held. In rev-vdW-DF2 its surface energy is 8% above that of the lowest face that was tried, (110). In rev-vdW-DF2's tests of this slab with Cl, CO and an adatom, a finer k-mesh than the energies' moved an energy of adsorption by up to 0.03 eV (1.5%), a wider cell (where the site was the same) by 0.010 eV (0.6%), and more held layers by 0.06 eV (3.7%), where the percentages are of those energies' mean size.", "method": "Plane-wave PAW DFT in our DFT code. rev-vdW-DF2 made the structures and vibrations, from starts that learned potentials proposed, and r²SCAN+rVV10, optB88-vdW and RPBE are single points on those structures. optB88-vdW is close kin to rev-vdW-DF2, so their agreement shows little, and RPBE has no dispersion, so it binds large fragments too weakly. A star marks what is adsorbed. Each fragment is alone in its cell on a clean face, where a film that grows is crowded and rough. Energies are electronic, with no zero-point energy unless they say so. The slab is Mo84, with its lowest 42 atoms held, in a cell of 1.20 nm² by 25 Å, with a dipole correction. Its k-mesh is 2×2 shifted for structures and 3×3 shifted for energies, which are extrapolated from a Gaussian smearing of 0.2 eV. Each energy had a search for lower electronic states. rev-vdW-DF2's also tested for a magnet, and the other methods have spin only where it found one. Wavenumbers are with the slab held still, so by the reduced mass the stretch of a bond to one of its atoms is too low, by up to about half where that atom is much the lighter. Reactants and products are each at their lowest found, and apart, from runs that aren't among those timed here. Atoms count as bonded within 1.22 times the sum of their covalent radii plus 0.1 Å, and hollows of different stacking aren't told apart.", "search": "The learned potential PET-MAD began 18 scans and 40 guesses with the bonds half made, and refined the lowest, which it also tried at 24 other places. Another learned potential climbed from 32 copies of the lowest tops. DFT tried 3 of the lowest paths, and a lower one may exist. Moves between sites and conformers are taken to be faster than the step. One calculator jumped between all these structures, which is the likely cause of any warning on its trajectory's energy.", "known_errors": ["Against 15 barriers of small molecules on Ru, Rh, Ir and NiAl, derived from measurements (three are those of functionals that match molecular beams, one of them RPBE), the mean absolute error was 0.41 eV (46% of the mean size) in rev-vdW-DF2, 0.50 (55%) in r²SCAN+rVV10, 0.35 (39%) in optB88-vdW and 0.16 (18%) in RPBE. On average rev-vdW-DF2 put the 7 from the gas 0.56 eV (77%) too low, the 5 splittings on the surface 0.29 eV (31%) too low and the 3 recombinations 0.28 eV (22%) too high. In rev-vdW-DF2, 29 differences between them of over 0.2 eV (0.87 on average) were 58% off, and 86% had the right sign. So rev-vdW-DF2 missed our pass mark (0.2 eV and 25%, with differences under 50% off and 85% right in sign). RPBE met it. Trends between faces are barely tested. No measured case had a halogen, a precursor or a large ligand, or was on Mo or a silicide.", "A random 162 steps were searched again on PET-MAD alone, about three times as hard and from another seed. In rev-vdW-DF2 its top was over 0.1 eV lower (about 14% of a typical barrier) in 24, and that much higher in 11. Only 10 of the lower ones were converged saddles that lead to the products, and those were at most 0.5 eV lower.", "As a test of the program alone, VASP made r²SCAN+rVV10 single points on the same structures for 1099 steps of smaller fragments without spin. Its barriers differed from our DFT code's by a mean 0.004 eV (0.6% of their mean size), and by at most 0.03."], "outcome": "The top is a saddle that was converged on DFT's forces, with a negative curvature along its mode. DFT relaxations from its two sides gave the structures before and after it. Those could stop at 0.05 eV/Å, so either may be a shelf and no true minimum.", "top_above_the_reactants_eV": {"rev-vdW-DF2": 0.22, "r²SCAN+rVV10": 0.22, "optB88-vdW": 0.2, "RPBE": 0.2, "range": "0.02 eV, 10% of their mean size (0.02 eV without RPBE)"}, "reaction_energy_eV": {"rev-vdW-DF2": -0.89, "r²SCAN+rVV10": -0.95, "optB88-vdW": -1.0, "RPBE": -1.15, "range": "0.26 eV, 26% of their mean size (0.11 eV without RPBE)", "signs": "agree"}, "rates": {"about": "By transition-state theory, at kT/h over the highest in free energy of the top and the two sides, with no tunnelling, diffusion or count of equivalent paths. Where two fragments meet, a constant is per site, and is to be multiplied by both coverages. The adsorbate's atoms vibrate harmonically on a rigid slab, with imaginary modes and those under 50 cm⁻¹ raised to that, which understates the entropy of what is loosely bound.", "°C": [200, 300, 400], "forward": {"rev-vdW-DF2_zero_point_change_to_the_top_eV": 0.02, "rev-vdW-DF2_prefactor_over_the_top_at_300_°C_per_s": "7.6e+12", "log10_rate_constant_per_s": {"rev-vdW-DF2": [10.2, 10.7, 11.1], "r²SCAN+rVV10": [10.2, 10.7, 11.0], "optB88-vdW": [10.5, 11.0, 11.3], "RPBE": [10.4, 10.9, 11.2], "range": [0.3, 0.3, 0.3], "range_without_RPBE": [0.3, 0.3, 0.3]}}, "backward": {"rev-vdW-DF2_zero_point_change_to_the_top_eV": -0.05, "rev-vdW-DF2_prefactor_over_the_top_at_300_°C_per_s": "8.3e+12", "log10_rate_constant_per_s": {"rev-vdW-DF2": [1.5, 3.6, 5.0], "r²SCAN+rVV10": [0.9, 3.0, 4.5], "optB88-vdW": [0.7, 2.9, 4.4], "RPBE": [-1.0, 1.5, 3.2], "range": [2.5, 2.1, 1.8], "range_without_RPBE": [0.8, 0.7, 0.6]}}}, "in_rev-vdW-DF2": {"apart": {"HF*": "F to 1 Mo", "O*": "O to 4 Mo", "F*": "F to 1 Mo", "OH*": "O to 2 Mo"}, "along_the_path": {"before": {"eV_against_the_top_on_the_structures_mesh": -0.21, "parting_F1–H2_Å": 0.99, "forming_H2–O3_Å": 3.47, "bonded": "F to 1 Mo; O to 4 Mo"}, "top": {"eV_against_the_top_on_the_structures_mesh": 0.0, "parting_F1–H2_Å": 0.95, "forming_H2–O3_Å": 2.31, "bonded": "F to 1 Mo; O to 4 Mo"}, "after": {"eV_against_the_top_on_the_structures_mesh": -1.41, "parting_F1–H2_Å": 2.0, "forming_H2–O3_Å": 0.98, "bonded": "F to 1 Mo; O to 2 Mo"}}, "at_the_top": {"bonds_to_the_slab_Å": {"F1–Mo(s)": [2.51], "O3–Mo(s)": [2.04, 2.17, 2.19, 2.24]}, "own_bonds_Å": {"F1–H2": 0.95}, "bader_charge_e": -1.19, "bader_charges_e": {"F1": -0.73, "H2": 0.69, "O3": -1.14}, "work_function_eV": {"clean": 4.27, "with_it": 4.25}, "d_band_centre_of_the_bonded_atoms_when_clean_eV": -0.17, "largest_move_of_a_slab_atom_Å": 0.18, "wavenumbers_cm-1": "277i 75 98 144 268 327 467 531 3586", "structure_Å": "F1 0.00 0.00 2.35; H2 -0.74 -0.56 2.14; O3 -2.09 0.32 0.49; Mo(s) 0.01 0.96 0.03; Mo(s) -2.43 1.41 -1.36; Mo(s) -1.53 -1.23 -0.72; Mo(s) -4.08 -0.48 0.01"}}, "notes_on_the_results": {"doubts": ["The minimum just after the top lies 0.27 eV below the products apart, so the way back from there is that much higher."]}, "run_times": ["a search for a fragment's poses with the learned potential PET-MAD (86 atoms): 141 s on 16 vCPUs (Intel Xeon).", "a search for a step's saddles with the learned potential PET-MAD (87 atoms): 1,364 s on 16 vCPUs (Intel Xeon).", "rev-vdW-DF2 search for a saddle and its ends in our DFT code, with the learned potential PET-MAD choosing the steps, 2 runs (87 atoms): 657 to 2,436 s each on 16 vCPUs (AMD EPYC).", "rev-vdW-DF2 relaxation of a slab in our DFT code (84 atoms): 71 s on 16 vCPUs (Intel Xeon).", "rev-vdW-DF2 single point on a slab in our DFT code, with a search for lower electronic states, 3 runs (84 to 87 atoms): 55 to 1,012 s each on 16 vCPUs (AMD EPYC, Intel Xeon).", "r²SCAN+rVV10 single point on a slab in our DFT code, with a search for lower electronic states, 2 runs (84 to 87 atoms): 183 to 465 s each on 16 vCPUs (AMD EPYC, Intel Xeon).", "optB88-vdW single point on a slab in our DFT code, with a search for lower electronic states, 2 runs (84 to 87 atoms): 81 to 157 s each on 16 vCPUs (Intel Xeon).", "RPBE single point on a slab in our DFT code, with a search for lower electronic states, 2 runs (84 to 87 atoms): 90 to 168 s each on 16 vCPUs (AMD EPYC, Intel Xeon).", "searches for saddles and their ends with a learned potential, and not DFT (87 atoms): 32 s on one shared H100.", "rev-vdW-DF2 force constants of an adsorbate by finite differences in our DFT code (87 atoms): 329 s on 16 vCPUs (AMD EPYC)."]}